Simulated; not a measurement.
{"formula": "La2MgCo", "space_group": "C2/m", "property": "surface energy and work function", "of": {"face": "(1 0 0)", "terminations": ["La, with La at 0.39 Å and Co at 0.77 Å beneath it as cut", "Mg, with Mg at 0.34 Å beneath it as cut"]}, "method": {"name": "r²SCAN on a slab", "program": "dft", "known_error": "In our r²SCAN tests, work functions were 0.2 eV too low on average and up to 0.7 (37 faces of 16 crystals), and five elements' mean surface energies within 21% of measurement; compounds' are untested."}, "notes": ["The slab has no spin, so any moment that Co would take up at the face is left out.", "The surface stress is rough: in our test on one face of a metal, it went from 0.8 to 1.9 N/m with the mesh and the thickness.", "The cut breaks 14.2 La–Mg (3.40 to 3.45 Å) and 3.6 Mg–Co (2.78 Å) bonds per nm², for the two new faces together.", "The slab's two sides differ, so its energy and stress are their means, and any pair of numbers is in the order of the terminations.", "The slab is bare and stoichiometric. A learned potential (PET-OMat) chose its cut and starting positions, from which r²SCAN relaxed it, with its middle held. A reconstruction may have been missed, and no other thickness was tried.", "The remaining notes are on the crystal's structure and ground state.", "r²SCAN puts the magnetic metals Cr, Fe and Co too low in energy beside many of their compounds, so one that has been made can seem unstable, most of all where that element is among its competing phases."], "caution": "The crystal's structure or ground state is in some doubt; see the notes after the results.", "structure": {"cell": {"a": 17.212, "b": 3.813, "c": 7.38, "beta": 113.1}, "sites": [["La", "4i", 0.137, 0, 0.1162], ["La", "4i", 0.1616, 0, 0.6527], ["Mg", "4i", 0.4892, 0, 0.2682], ["Co", "4i", 0.3144, 0, 0.0755]], "relaxed_in": "r²SCAN", "starting_structure": "a calculated one from the Alexandria database", "slab": {"atoms": 16, "thickness_A": 15.8, "surface_cell": {"a": 3.81, "b": 7.38, "gamma": 90.0}}}, "values": {"mean_surface_energy_J_per_m2": 0.77, "work_function_eV": [2.47, 3.44], "mean_tensile_surface_stress_averaged_over_directions_N_per_m": 0.2, "outer_atoms_move_out_from_slab_middle_A": [{"La": -0.09}, {"Mg": -0.16}]}, "ground_state": {"method": "r²SCAN", "program": "dft", "energy_above_hull_meV_per_atom": 76, "magnetic_order": "none"}, "notes_on_the_results": {"notes": ["Another cut of this face gives 0.77 J/m², as the mean of its two sides.", "Another cut of this face gives 0.78 J/m².", "The remaining notes are on the crystal's structure and ground state.", "Started from a learned potential's guess instead, DFT relaxes the crystal into another form, with space group C2/m and 28.38 Å³ per atom, which is 24 meV per atom lower.", "Another structure of this formula, one from Alexandria in space group C2/m too, with much the same sites, lies 23 meV per atom below the crystal."]}, "run_times": {"this_property": ["The learned potential PET-OMat, first guess at the structure, which DFT may not use (8 atoms): 14 s on 4 vCPUs (AMD EPYC).", "The learned potential PET-OMat, screening and relaxations of candidate slabs, 3 runs (at most 112 atoms): from 19 s (1 face) to 3.5 min (15 faces) on 16 vCPUs, summing to 4.5 min.", "r²SCAN relaxation in a fixed cell, 5 runs (cell with vacuum): from 24 s (16 atoms, 40 k-points, 5 steps) to 2.1 min (32 atoms, 30 k-points, 6 steps) on 16 vCPUs (AMD EPYC), summing to 4.7 min.", "r²SCAN single point, 9 runs: from 29 s (16 atoms, 120 k-points, cell with vacuum) to 1.8 min (32 atoms, 60 k-points, cell with vacuum) on 16 vCPUs, summing to 7.9 min.", "Together these used 4.6 vCPU-hours.", "These runs were for 5 cuts of its faces together."]}}